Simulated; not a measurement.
{"formula": "Ba2Ta15O32", "space_group": "R-3", "property": "vacancy", "of": {"defect": "Ba vacancy", "charge": 0}, "method": {"name": "r²SCAN supercell, relaxed in a fixed cell", "program": "dft", "known_error": "In 25 pure metals the vacancy's energy was 0.3 eV from the measured one on average and up to 1.1 eV off; no alloy or metallic compound was checked, and of magnetic compounds only two oxides, whose O vacancies were 0.3 and 0.9 eV too high."}, "notes": ["It is in a supercell of 147 atoms that repeats every 12.7 Å.", "In the compound the chemical potential of Ba is at most its element's, and wherever it is lower, the vacancy costs less by as much.", "The values leave out spin–orbit coupling."], "structure": {"cell": {"a": 7.8, "c": 35.605}, "sites": [["Ba", "6c", 0, 0, 0.3603], ["Ta", "3a", 0, 0, 0], ["Ta", "6c", 0, 0, 0.1389], ["Ta", "18f", 0.0233, 0.2147, 0.5324], ["Ta", "18f", 0.0696, 0.4741, 0.401], ["O", "6c", 0, 0, 0.2377], ["O", "18f", 0.0104, 0.2146, 0.0317], ["O", "18f", 0.0297, 0.2352, 0.4314], ["O", "18f", 0.0589, 0.2337, 0.293], ["O", "18f", 0.06, 0.2364, 0.8958], ["O", "18f", 0.0724, 0.2381, 0.1668]], "relaxed_in": "r²SCAN", "starting_structure": "a measured one from the Crystallography Open Database"}, "values": {"formation_energy_with_its_atom_put_in_its_element_eV": 3.56, "the_same_with_no_atom_moved_eV": 4.75, "element_as": "bcc Ba (space group Im-3m)", "change_of_net_moment_muB": 0.0}, "ground_state": {"method": "r²SCAN", "program": "dft", "energy_above_hull_meV_per_atom": 0, "magnetic_order": "none"}, "notes_on_the_results": {"notes": ["Relaxing moves the nearest atoms: 12 O by 0.09 Å outwards on average.", "A learned potential (PET-OMat) gave DFT its first guess, and found no other low minimum by pushing the atoms around this vacancy.", "The remaining notes are on the crystal's structure and ground state.", "The ground state's Fermi level lies less than 0.1 eV above a gap of about 1.4 eV, with 1 electron between them for every 49 atoms."]}, "run_times": {"this_property": ["Choice of a supercell: 2 s on 16 vCPUs (AMD EPYC).", "The learned potential PET-OMat, relaxations of a supercell with a vacancy (146 atoms, 1 defect position): 3.5 min on 16 vCPUs (AMD EPYC).", "r²SCAN relaxation in a fixed cell, 2 runs (8 k-points): 1.9 min (146 atoms, 5 steps) and 2.4 min (147 atoms, 6 steps) on 16 vCPUs (AMD EPYC).", "r²SCAN single point, 5 runs: from 19 s (49 atoms, 24 k-points) to 3.5 min (146 atoms, 8 k-points, spin-polarised) on 16 vCPUs (AMD EPYC), summing to 10 min.", "r²SCAN single point (146 atoms, 100 k-points): 11 min on 32 vCPUs (AMD EPYC).", "Together these used 11 vCPU-hours.", "Its runs, timed or not, include those on the perfect crystal, but not any shared ones behind its element's energy."]}}